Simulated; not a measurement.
{"title": "A matched pair for the selective deposition of HfO₂: Hf(NMe₂)₄, with EtOH as the inhibitor, on oxidised Mo and on HfO₂", "precursor": "Hf(NMe₂)₄ [tetrakis(dimethylamido)hafnium]", "inhibitor": "EtOH [ethanol]", "co-reactant": "H₂O [water]", "series": ["Selective deposition: Hf(NMe₂)₄ [tetrakis(dimethylamido)hafnium], after EtOH [ethanol], on two surfaces. The first is each member in turn, and the second is amorphous HfO₂ with 6.7 OH per nm²", "Selective deposition: Hf(NMe₂)₄ [tetrakis(dimethylamido)hafnium], after each inhibitor, on two surfaces. The first is amorphous MoO₃ with 4.1 OH per nm² (a model of molybdenum's native oxide), and the second is amorphous HfO₂ with 6.7 OH per nm²"], "method": "Plane-wave PAW DFT, on periodic slabs. Learned potentials quenched any glass and proposed the poses and paths, and r²SCAN+rVV10 refined the lowest, so it gives the structures, bond lengths and charges. The other functionals' energies are single points on those structures, with hybrids only where the slab has a gap. A lower pose or path may exist, and only a few sorts of first reaction were searched. On a layer those were up to three sorts at what is left of the surface, and one attack on the inhibitor.", "known_errors": "Such calculations failed our test of whether they predict a measured selectivity. A kinetic rule, which we fixed beforehand, turned their energies into a call of growth on one surface, on the other, or with no selectivity. It was right for 22 of 50 published cases (44%), where always saying “no selectivity” is right for 25. Of the 25 selective cases it got 6 and had 3 backwards, and it called 9 of the other 25 selective. Where all the functionals agreed it was right for 19 of 38. On 24 further cases it got 11, as does that same guess. This tests the slabs, the energies and that rule together, and says nothing of any one energy's accuracy. The simpler comparisons of rates that are given here weren't tested themselves, and neither they nor the methods' agreement should be read as a forecast of whether or where a film grows. Each surface is one small, ideal patch, which is taken to stay as it is. A rate is that of the most reactive site that was found, however scarce, so a face with few such sites can seem as reactive as one with many. Steps, grain boundaries, dirt, later reactions, the precursor's decomposition in the gas and the growth of nuclei are left out, so a ratio of first steps' rates isn't a film's selectivity. This method's transition states missed our check against measurements: r²SCAN+rVV10 put 18 of 19, mostly of small molecules on silicon and metals, lower against the gas than experiments do, and was off by 0.38 eV on average (76% of their mean size, or 3.7 decades in a rate at 250 °C), and rev-vdW-DF2 by 0.30 eV (59%). A second check judged r²SCAN+rVV10's mean errors by pass marks that we fixed beforehand. Its measurements are mostly of small molecules, and its desorptions mostly of weakly bound ones, near 200 K. The 55 free-energy barriers to desorption from metals were 22% off, mostly too high, which passes, but is no better than guessing one value for all (rev-vdW-DF2 was 30% off, mostly too low, and misses). Without Au and Ag r²SCAN+rVV10's error is 32%, which would miss. The 31 on bare oxides and graphite were 18% off, which passes (rev-vdW-DF2 was 29% off, and misses). The 20 prefactors of desorption were 1.5 decades off, mostly too high, which only just passes, but is no better than guessing one value for all. The 16 free-energy barriers to a first reaction on metals were 26% off, mostly too low, which misses (rev-vdW-DF2 was 26% off, mostly too low, and misses). The 14 free-energy barriers to a layer's decomposition on metals were 51% off, mostly too high, which misses, and is no better than guessing one value for all (rev-vdW-DF2 was 50% off, and misses). The worst was four times too high, in a perfect layer that left its fragments no free site, and 3 more layers gave no value. The 10 chances that a precursor reacts at a collision were 4.2 decades off, too high in 8, which misses, and is no better than guessing one value for all (rev-vdW-DF2 was 4.0 decades off, too high in 8, and misses). About half of those references are our estimates from the dose that saturates a face, whereas the calculation is for its best site. The 12 chances that H₂ or CH₄ reacts at a collision with a metal were 1.6 decades off, too high in 12, which passes (rev-vdW-DF2 was 1.0 decades off, too high in 10, and passes). The 43 full layers' densities were 27% off, which misses. On metals the outcome was right for 42 of 43 molecules that react on heating, and 18 of 27 that leave whole, which misses. Another 5 of its slowest cases hadn't ended. No rate was checked for a precursor of Mo, Ru or Hf, on a native oxide, or for any precursor on a layer.", "definitions": "Energies are electronic ones, in eV, with no zero-point term. A binding energy, a top and a reaction energy count from the surface and the molecule apart, and are negative where they lie lower. A reaction's top is its highest saddle, or what stands in for one, and its products may lie higher still. Its barrier is that top above the whole molecule's bound state, as it's given. No barrier was searched between that state and the gas or a path's start, so the desorption barrier is taken as the binding's size. A reaction's values are those of the site where its path was followed, and its product may lie lower at another. A table of the fastest reaction's rates takes each method's own fastest at each temperature. But on a layer each reaction's way in from the gas was followed too, and gives the top where it's the harder step. A layer's loss counts from the intact layer, with any co-reactant apart. It's that of one of the better-held molecules, so a weaker one may go sooner, and the last ones later. A method that has no value for it is given r²SCAN+rVV10's in the fates. Those and the uptakes are a freshly dosed layer's, before any co-reactant. A star marks what is bound to the surface, and ·H a molecule or ligand that has taken up a hydrogen.", "rates": {"about": "Rates are by transition-state theory, from each named method's energies on r²SCAN+rVV10's structures, with a value for each temperature. The spread is the range of the methods' logarithms. rev-vdW-DF2 and optB88-vdW are close kin, so their agreement shows little. Gases are ideal, with their translation, rigid rotation, symmetry number and spin. Calculated vibrations are r²SCAN+rVV10's harmonic ones, of the whole molecule and of the surface's light atoms that it engages. A small imaginary one counts as real, and any under 50 cm⁻¹ is raised to that. Estimated vibrations come from a rule of ours, which turns a gas's rigid motions into soft vibrations and is fitted to calculated ones, so their prefactors are only typical ones. On 919 calculated states, most of them outside that fit, it misses the free energy's thermal part by 12% on average (about 13-fold in a rate at 280 °C), and by far more with bulky ligands, so it's shifted to match a like calculated state where there is one. For a bulky precursor that is bonded or reacting on an insulator's layer, that shift instead comes from fits of ours to how tightly its structure is held, made on about 4,000 calculated states. With each face left out in turn, they miss those states' thermal part by 5% on average (about threefold in a rate at 250 °C). They're less sure in the most crowded states, and at a top that is no saddle. Every site is taken to cover 0.2 nm², to match the calculated one, to ignore its neighbours and to trap each molecule that strikes it while it's empty. Desorption follows from that by detailed balance. “At once” marks a constant over kT/h, about 10¹³ s⁻¹, where this theory fails and no spread is given. A reaction's rate is how fast an unreacted site is converted for good, if that were its only reaction. A product can fall back until its by-product leaves, or until a further step uses it up, which is assumed to take a second. Only the time that a site spends unreacted is counted, so a rate can exceed that step's. A reaction with no barrier, whose product lies below the bound molecule, is taken straight from the gas, with no wait as that molecule, so its rate is an upper limit. A layer's group that leaves as a molecule counts as lost only once it's in the gas. The rate includes the wait for a molecule, so it can't exceed the collisions, and methods that all reach that limit may still differ on the barrier. Tunnelling, other conformers and a weakly bound molecule's free gliding are left out, so the spread isn't the whole error. These are single steps on an ideal face, and not rates of growth.", "celsius": [150, 250, 350], "pressures_Pa": {"precursor": 10, "inhibitor": 100, "co-reactant": 100}}, "surfaces": {"oxidised Mo": {"is": "amorphous MoO₃ with 4.1 OH per nm² (a model of molybdenum's native oxide)", "note": "This is one patch of 1.5 nm² of one glass, whose sites differ from each other and from other patches'. It has a hollow about 5 Å deep. All of its Mo is Mo(VI), where a real native oxide has lower oxides and the metal beneath it, which can take or give electrons.", "slab's_band_edges_from_the_vacuum_eV": {"r²SCAN+rVV10": {"highest_filled": -8.36, "lowest_empty": -6.07}, "HSE06-D3(BJ)": {"highest_filled": -9.15, "lowest_empty": -5.84}}}, "HfO₂": {"is": "amorphous HfO₂ with 6.7 OH per nm²", "note": "This is one patch of 1.2 nm² of one glass, whose sites differ from each other and from other patches'.", "slab's_band_edges_from_the_vacuum_eV": {"r²SCAN+rVV10": {"highest_filled": -5.69, "lowest_empty": -1.4}, "HSE06-D3(BJ)": {"highest_filled": -6.39, "lowest_empty": -1.07}}}}, "precursor_on_the_clean_surfaces": {"oxidised Mo": {"cell": "1.46 nm², 105 atoms before the gas, 1×1 k-points and 540 eV", "doubts": ["Some of these results are doubtful; see the notes after them."], "whole_molecule": {"held_by": "1 bond between its Hf and the face's O", "shortest_distances_Å": {"its Hf to the face's O": 2.19}, "its_most_stretched_bond": "Hf–N, by 6%", "bader_charge_of_the_bound_molecule_e": 0.98, "binding_energy_eV": {"rev-vdW-DF2": -1.82, "optB88-vdW": -2.25, "HSE06-D3(BJ)": -2.16}, "vibrations": "calculated", "desorption": {"log10_rate_constant_per_second": {"r²SCAN+rVV10": [-4.3, 0.5, 3.7], "rev-vdW-DF2": [0.3, 4.1, 6.7], "optB88-vdW": [-4.8, 0.0, 3.3], "HSE06-D3(BJ)": [-3.8, 0.8, 4.0], "spread": [4.1, 3.4]}}}, "fastest_reaction_by_r²SCAN+rVV10_at_250_C": {"equation": "O–H* + Hf(NMe₂)₄ → O–Hf(NMe₂)₃* + HNMe₂", "doubts": ["Some of these results are doubtful; see the notes after them."], "sort": "exchange of its NMe₂ with the face's O–H", "the_same_with_the_product_settled_to_a_lower_form_which_the_rates_do_not_use_eV": {"r²SCAN+rVV10": -2.25, "optB88-vdW": -2.04, "HSE06-D3(BJ)": -2.1}, "desorption_barrier_of_the_by_product_eV": {"r²SCAN+rVV10": 1.45, "rev-vdW-DF2": 1.23, "optB88-vdW": 1.42, "HSE06-D3(BJ)": 1.31, "spread": "0.22 eV (15%)"}, "vibrations": "calculated", "notes_on_the_results": {"doubts": ["No barrier was found on the path to its product, so its rate is an upper limit."]}}, "other_reactions": [{"equation": "Hf(NMe₂)₄ → Hf(NMe₂)₃* + NMe₂*", "doubts": ["Some of these results are doubtful; see the notes after them."], "r²SCAN+rVV10": {"reaction_energy_eV": -3.2}, "notes_on_the_results": {"doubts": ["Its top is a constrained structure, and no saddle.", "On its path the molecule comes near its periodic image, so the values include that contact."]}}], "notes_on_the_results": {"doubts": ["In r²SCAN+rVV10 both the bound molecule and the face have gained spin, so an electron has probably moved between them, and the binding includes that.", "D3's coefficients for Mo switch near these structures, by a step of about 0.17 eV for each such atom, so HSE06-D3(BJ)'s values are less sure."]}}, "HfO₂": {"doubts": ["Some of these results are doubtful; see the notes after them."], "whole_molecule": {"held_by": "1 bond between its Hf and the face's O, 1 bond between its N and the face's Hf and 1 hydrogen bond between its N and the face's H", "shortest_distances_Å": {"its Hf to the face's O": 2.13, "its N to the face's Hf": 2.33, "its N to the face's H": 1.88}, "its_most_stretched_bond": "Hf–N, by 11%", "bader_charge_of_the_bound_molecule_e": 0.07, "binding_energy_eV": {"r²SCAN+rVV10": -2.19, "rev-vdW-DF2": -1.83, "optB88-vdW": -2.14, "HSE06-D3(BJ)": -2.18, "ωB97M-V": -2.24, "spread": "0.41 eV (19%)"}, "vibrations": "calculated", "desorption": {"log10_rate_constant_per_second": {"r²SCAN+rVV10": [5.5], "rev-vdW-DF2": [1.7, 5.7, 8.3], "optB88-vdW": [-1.9, 2.7, 5.9], "HSE06-D3(BJ)": [-2.4, 2.3, 5.5], "ωB97M-V": [-3.2, 1.7, 5.0]}}}, "fastest_reaction_by_r²SCAN+rVV10_at_250_C": {"equation": "O–H* + Hf(NMe₂)₄ → O–Hf(NMe₂)₃* + HNMe₂", "doubts": ["Some of these results are doubtful; see the notes after them."], "sort": "exchange of its NMe₂ with the face's O–H", "lengths_at_its_top_Å": {"O–H, parting": 1.1, "H–N, forming": 1.5, "Hf–O, forming": 2.56}, "desorption_barrier_of_the_by_product_eV": {"r²SCAN+rVV10": 1.08, "rev-vdW-DF2": 0.94, "optB88-vdW": 1.08, "HSE06-D3(BJ)": 0.92, "ωB97M-V": 1.17, "spread": "0.25 eV (23%)"}, "vibrations": "calculated and estimated", "notes_on_the_results": {"doubts": ["Another proposed path, which might be lower, came to nothing in DFT."]}}, "other_reactions": [{"equation": "Hf(NMe₂)₄ → HfC₈H₂₄N₄(H)*, with what it took from the face in brackets", "no_result": "DFT followed it, but its top, its product or its rate was unsound, so its values are left out. As calculated it wasn't clearly faster than those that are given, though it might be."}, {"equation": "Hf(NMe₂)₄ → Hf(NMe₂)₃* + NMe₂*", "no_result": "DFT followed it, but its top, its product or its rate was unsound, so its values are left out. As calculated it wasn't clearly faster than those that are given, though it might be."}], "notes_on_the_results": {"doubts": ["The face has rearranged under the bound molecule, in that 1 of its Hf–O bonds parted. The binding includes that, and no barrier to it was searched for."]}}}, "inhibitor_on_the_clean_surfaces": {"oxidised Mo": {"cell": "1.46 nm², 105 atoms before the gas, 1×1 k-points and 540 eV", "doubts": ["Some of these results are doubtful; see the notes after them."], "whole_molecule": {"held_by": "2 hydrogen bonds between its O and the face's H and 1 hydrogen bond between its H and the face's O", "shortest_distances_Å": {"its O to the face's H": 1.65, "its H to the face's O": 1.81}, "bader_charge_of_the_bound_molecule_e": 0.07, "binding_energy_eV": {"r²SCAN+rVV10": -1.16, "rev-vdW-DF2": -1.1, "optB88-vdW": -1.2, "HSE06-D3(BJ)": -1.07, "ωB97M-V": -1.02, "spread": "0.18 eV (16%)"}, "vibrations": "calculated", "desorption": {"log10_prefactor_per_second_at_250_C": 17.1, "log10_rate_constant_per_second": {"r²SCAN+rVV10": [4.5, 6.9, 8.5], "rev-vdW-DF2": [7.5], "optB88-vdW": [4.0, 6.5, 8.2], "HSE06-D3(BJ)": [5.6, 7.8, 9.3], "ωB97M-V": [6.2, 8.3, 9.7]}}}, "fastest_reaction_by_r²SCAN+rVV10_at_250_C": {"equation": "OH* + EtOH → OEt* + H₂O", "sort": "condensation of its O–H with the face's O–H group", "lengths_at_its_top_Å": {"O–H, parting": 1.3, "H–O, forming": 1.12, "Mo–O, forming": 1.97}, "vibrations": "calculated", "log10_prefactor_per_second_at_250_C": 12.6}, "other_reactions": [{"equation": "EtOH → OEt* + H*, by O–H scission", "doubts": ["Some of these results are doubtful; see the notes after them."], "r²SCAN+rVV10": {"reaction_energy_eV": -0.83}, "notes_on_the_results": {"doubts": ["At 250 °C its product mostly falls back.", "Another proposed path, which might be lower, came to nothing in DFT."]}}], "notes_on_the_results": {"doubts": ["D3's coefficients for Mo switch near these structures, by a step of about 0.17 eV for each such atom, so HSE06-D3(BJ)'s values are less sure."]}}, "HfO₂": {"whole_molecule": {"held_by": "1 bond between its O and the face's Hf and 1 hydrogen bond between its H and the face's O", "shortest_distances_Å": {"its O to the face's Hf": 2.28, "its H to the face's O": 1.73}, "its_most_stretched_bond": "O–H, by 4%", "bader_charge_of_the_bound_molecule_e": 0.01, "binding_energy_eV": {"r²SCAN+rVV10": -1.2, "rev-vdW-DF2": -1.04, "optB88-vdW": -1.2, "HSE06-D3(BJ)": -1.16, "ωB97M-V": -1.21, "spread": "0.17 eV (14%)"}, "vibrations": "calculated", "desorption": {"log10_prefactor_per_second_at_250_C": 17.5, "log10_rate_constant_per_second": {"r²SCAN+rVV10": [4.4, 7.0, 8.6], "rev-vdW-DF2": [6.4, 8.5, 10.0], "optB88-vdW": [4.5, 7.0, 8.7], "HSE06-D3(BJ)": [4.9, 7.3, 9.0], "ωB97M-V": [4.4, 6.9, 8.6], "spread": [2.0, 1.6, 1.4]}}}, "fastest_reaction_by_r²SCAN+rVV10_at_250_C": {"equation": "OH* + EtOH → OEt* + H₂O", "sort": "condensation of its O–H with the face's O–H group", "lengths_at_its_top_Å": {"O–H, parting": 1.18, "H–O, forming": 1.24, "Hf–O, forming": 2.22}, "desorption_barrier_of_the_by_product_eV": {"r²SCAN+rVV10": 0.97, "rev-vdW-DF2": 0.82, "optB88-vdW": 0.91, "HSE06-D3(BJ)": 0.85, "ωB97M-V": 0.98, "spread": "0.16 eV (16%)"}, "vibrations": "calculated", "log10_prefactor_per_second_at_250_C": 13.0}, "other_reactions": [{"equation": "EtOH → OEt* + H*, by O–H scission", "r²SCAN+rVV10": {"reaction_energy_eV": -1.04}, "notes_on_the_results": {"doubts": ["At 250 °C its product mostly falls back."]}}]}}, "inhibitor_layers": {"oxidised Mo": {"form": "a layer of C₂H₅O from EtOH, held by O–Mo bonds, in place of some of the face's OH (EtOH + OH* → C₂H₅O* + H₂O)", "doubts": ["Some of these results are doubtful; see the notes after them."], "molecules_in_the_cell": 5, "molecules_per_nm2": 3.4, "bonds_to_the_face": {"O–Mo": {"for_each_molecule": 1.2, "mean_Å": 1.92}}, "share_of_the_face_hidden_from_above": 0.58, "widest_opening_from_above_Å": 3.5, "widest_opening_with_one_missing_Å": 5.2, "face's_protons_left_in_the_cell": {"O–H": 1}, "energy_of_adding_the_first_eV": {"r²SCAN+rVV10": -0.36, "rev-vdW-DF2": -0.35, "optB88-vdW": -0.41, "HSE06-D3(BJ)": -0.39, "ωB97M-V": -0.34, "spread": "0.07 eV (19%)"}, "loss_by_heat": {"equation": "C₂H₅O* → C₂H₄O + H*", "doubts": ["Some of these results are doubtful; see the notes after them."], "reaction_energy_with_the_by_product_in_the_gas_eV": {"r²SCAN+rVV10": 1.26, "rev-vdW-DF2": 1.47, "optB88-vdW": 1.59, "HSE06-D3(BJ)": 0.96, "spread": "0.63 eV (50%)"}, "vibrations": "calculated and estimated", "log10_rate_per_molecule_per_second": {"r²SCAN+rVV10": [-0.4, 4.1], "rev-vdW-DF2": [0.8, 3.2, 4.9], "optB88-vdW": [0.2, 2.9], "HSE06-D3(BJ)": [-0.6, 2.1, 3.9]}, "notes_on_the_results": {"doubts": ["A constrained structure stands in for its transition state, so its rate is rough.", "D3's coefficients for Mo switch near these structures, by a step of about 0.17 eV for each such atom, so HSE06-D3(BJ)'s values are less sure.", "The layer is crowded, in that its weakest molecule gains 0.3 eV less than a lone one in r²SCAN+rVV10. Any one molecule's loss can relieve that, so a fast loss may only thin the layer."]}}, "loss_by_H₂O": {"equation": "C₂H₅O* + H₂O → EtOH + OH*", "doubts": ["Some of these results are doubtful; see the notes after them."], "reaction_energy_with_the_by_product_in_the_gas_eV": {"r²SCAN+rVV10": 0.08, "rev-vdW-DF2": 0.11, "optB88-vdW": 0.22, "HSE06-D3(BJ)": 0.26, "ωB97M-V": 0.2, "spread": "0.18 eV"}, "vibrations": "calculated", "log10_rate_per_molecule_per_second": {"r²SCAN+rVV10": [-1.5, -1.0, -0.6], "rev-vdW-DF2": [-2.4, -1.7, -1.2], "optB88-vdW": [-1.9, -1.3, -0.8], "HSE06-D3(BJ)": [-1.7, -1.1, -0.7], "ωB97M-V": [-3.6, -2.6, -2.0], "spread": [2.1, 1.6, 1.4]}, "notes_on_the_results": {"doubts": ["D3's coefficients for Mo switch near these structures, by a step of about 0.17 eV for each such atom, so HSE06-D3(BJ)'s values are less sure.", "The layer is crowded, in that its weakest molecule gains 0.3 eV less than a lone one in r²SCAN+rVV10. Any one molecule's loss can relieve that, so a fast loss may only thin the layer."]}}, "notes_on_the_results": {"doubts": ["D3's coefficients for Mo switch near these structures, by a step of about 0.17 eV for each such atom, so HSE06-D3(BJ)'s values are less sure."]}}, "HfO₂": {"form": "a layer of C₂H₅O from EtOH, held by O–Hf bonds, in place of some of the face's OH (EtOH + OH* → C₂H₅O* + H₂O)", "molecules_in_the_cell": 7, "molecules_per_nm2": 5.9, "height_Å": 2.4, "bonds_to_the_face": {"O–Hf": {"for_each_molecule": 1.7, "mean_Å": 2.14}}, "share_of_the_face_hidden_from_above": 0.85, "widest_opening_from_above_Å": 3.0, "widest_opening_with_one_missing_Å": 3.3, "face's_protons_left_in_the_cell": {"O–H": 1}, "energy_of_adding_the_first_eV": {"r²SCAN+rVV10": -0.16, "rev-vdW-DF2": -0.15, "optB88-vdW": -0.19, "HSE06-D3(BJ)": -0.18, "ωB97M-V": -0.16, "spread": "0.04 eV (25%)"}, "loss_by_heat": {"equation": "C₂H₅O* + H* → EtOH", "reaction_energy_with_the_by_product_in_the_gas_eV": {"r²SCAN+rVV10": 1.13, "rev-vdW-DF2": 0.88, "optB88-vdW": 1.02, "HSE06-D3(BJ)": 1.08, "ωB97M-V": 1.12, "spread": "0.25 eV (22%)"}, "vibrations": "calculated", "log10_rate_per_molecule_per_second": {"r²SCAN+rVV10": [5.6, 8.0, 9.4], "rev-vdW-DF2": [8.4, 9.7, 10.4], "optB88-vdW": [6.9, 8.9, 10.0], "HSE06-D3(BJ)": [6.2, 8.4], "ωB97M-V": [5.7, 7.9]}, "notes_on_the_results": {"doubts": ["The step C₂H₅O* + H* → EtOH uses up a cell's 1 remaining acidic H, so by itself it can take at most 1 of its 7 molecules, and only thins the layer."]}}, "loss_by_H₂O": {"equation": "C₂H₅O* + H₂O → EtOH + OH*", "reaction_energy_with_the_by_product_in_the_gas_eV": {"r²SCAN+rVV10": 0.16, "rev-vdW-DF2": 0.16, "optB88-vdW": 0.26, "HSE06-D3(BJ)": 0.21, "ωB97M-V": 0.21, "spread": "0.10 eV (62%)"}, "vibrations": "calculated", "log10_rate_per_molecule_per_second": {"r²SCAN+rVV10": [3.8, 5.2, 5.0], "rev-vdW-DF2": [4.8, 4.5, 4.1], "optB88-vdW": [3.3, 4.5, 4.5], "HSE06-D3(BJ)": [4.3, 4.2, 3.9], "ωB97M-V": [3.2, 4.5]}}}}, "precursor_on_a_full_layer": {"oxidised Mo": {"note": "These take the layer as given, though r²SCAN+rVV10 doesn't show it to stay at 250 or 350 °C.", "cell": "1.46 nm², with 135 atoms in the slab and its layer, 1×1 k-points and a cutoff of 540 eV", "doubts": ["Some of these results are doubtful; see the notes after them."], "not_searched": ["The products of scission of its Hf–NMe₂ bond were only the bound precursor, with a bridging ligand."], "whole_molecule": {"held_by": "bonding of its Hf to an inhibitor's O, bonding of its N to the face's Mo and bonding of its Hf to the face's O", "shortest_distances_Å": {"its Hf to the face's O": 2.19, "its N to the face's Mo": 2.12, "its Hf to an inhibitor's O": 2.14}, "height_of_its_Hf_above_the_undisturbed_layer's_highest_heavy_atom_Å": -0.7, "bader_charge_of_the_bound_molecule_e": 1.15, "binding_energy_eV": {"r²SCAN+rVV10": -1.88, "rev-vdW-DF2": -1.32, "optB88-vdW": -1.87, "HSE06-D3(BJ)": -1.71, "spread": "0.56 eV (30%)"}, "vibrations": "estimated", "desorption": {"log10_prefactor_per_second_at_250_C": 23.3, "log10_rate_constant_per_second": {"r²SCAN+rVV10": [2.1, 6.2, 8.9], "rev-vdW-DF2": [11.6, "at once"], "optB88-vdW": [2.3, 6.3, 9.0], "HSE06-D3(BJ)": [4.1, 7.8, 10.3]}}}, "notes_on_the_results": {"doubts": ["Other bonds changed too, or an inhibitor was pushed up, and the energies include that.", "D3's coefficients for Mo switch near these structures, by a step of about 0.17 eV for each such atom, so HSE06-D3(BJ)'s values are less sure."]}}}, "precursor_on_a_layer_with_one_molecule_missing": {"oxidised Mo": {"note": "These take the layer as given, though r²SCAN+rVV10 doesn't show it to stay at 250 or 350 °C.", "cell": "1.46 nm², with 129 atoms in the slab and its layer, 1×1 k-points and a cutoff of 540 eV", "doubts": ["Some of these results are doubtful; see the notes after them."], "whole_molecule": {"held_by": "bonding of its Hf to the face's O", "shortest_distances_Å": {"its Hf to the face's O": 2.15}, "height_of_its_Hf_above_the_undisturbed_layer's_highest_heavy_atom_Å": -0.1, "bader_charge_of_the_bound_molecule_e": 0.91, "binding_energy_eV": {"r²SCAN+rVV10": -2.22, "rev-vdW-DF2": -1.79, "optB88-vdW": -2.32, "HSE06-D3(BJ)": -2.26, "spread": "0.53 eV (24%)"}, "vibrations": "estimated", "desorption": {"log10_prefactor_per_second_at_250_C": 21.1, "log10_rate_constant_per_second": {"r²SCAN+rVV10": [-4.2, 0.7, 3.9], "rev-vdW-DF2": [1.0, 4.9, 7.4], "optB88-vdW": [-0.3, 3.1], "HSE06-D3(BJ)": [-4.6, 0.3, 3.6]}}}, "notes_on_the_results": {"doubts": ["D3's coefficients for Mo switch near these structures, by a step of about 0.17 eV for each such atom, so HSE06-D3(BJ)'s values are less sure."]}}}, "comparison": {"about": "These are calculated steps on ideal slabs, and no forecast of whether or where a film grows, even where the methods agree. A rule that we built on such steps called 22 of 50 published cases of selective deposition rightly (44%), where always saying “no selectivity” gets 25. What follows comes from the same states as the rates above. The precursor's uptake is how often an empty site gains it for at least a second. Where the bound molecule stays that long, every collision is assumed to count, less any that a calculated saddle before that state turns back. Otherwise it's the collisions times the chance of its likeliest reaction that leaves its central atom there. It has a range where a product can fall back or carry that atom off, or where the whole molecule, if it ignored its neighbours, would fill most sites but leaves within a second, as the further step that uses that state up takes a second or no time. Where r²SCAN+rVV10 has a by-product leave within that second, its calculated exit is the further step, and gives no range. By our own criterion the inhibitor stays where a lone molecule takes the layer's form within 100 s at 100 Pa, and then can't return to the gas within a second. A form that loses an H to a metal, or an acidic one to a bare metallic nitride's N or a metal's adsorbed O (whose hop to the metal is assumed), stays instead unless it's over 0.2 eV uphill in free energy, with that H adsorbed or gone as H₂ at 0.1 Pa, and always where we lack the H's energy. The layer is then taken to be complete, unless heat removes one of its molecules, or takes one over the top of a scission on a metal (other than a β hydrogen's), within a second, which may only thin it, and the precursor then has no rate. Nor has it where a form that wouldn't last crosses such a top, or loses one of two fragments other than H, sooner than it returns to the gas. Otherwise, where no form stays the surface is taken to be clean, though a few molecules may still break there, and where only another form does, whose layer wasn't calculated, the precursor has no rate. A layer is full by our own cut-off on what a further molecule gains, and a missing molecule's site is as it was before the inhibitor came. Further bonds, cross-links and reactions of a molecule's leftover ligands are left out, and only a few sorts of loss were searched. A form that has given off a by-product is assumed not to return, though on a hydroxylated oxide it might, by taking a neighbouring OH's proton.", "the_inhibitor's_fate": {"oxidised Mo": {"r²SCAN+rVV10": ["stays", "thins or decomposes", "thins or decomposes"], "rev-vdW-DF2": ["thins or decomposes", "thins or decomposes", "thins or decomposes"], "optB88-vdW": ["thins or decomposes", "thins or decomposes", "thins or decomposes"], "HSE06-D3(BJ)": ["stays", "thins or decomposes", "thins or decomposes"], "ωB97M-V": ["stays", "thins or decomposes", "thins or decomposes"]}, "HfO₂": {"r²SCAN+rVV10": ["is thinned by heat", "is thinned by heat", "is thinned by heat"], "rev-vdW-DF2": ["is thinned by heat", "is thinned by heat", "is thinned by heat"], "optB88-vdW": ["is thinned by heat", "is thinned by heat", "is thinned by heat"], "HSE06-D3(BJ)": ["is thinned by heat", "is thinned by heat", "is thinned by heat"], "ωB97M-V": ["is thinned by heat", "is thinned by heat", "is thinned by heat"]}}, "log10_of_the_precursor's_uptake_on_oxidised Mo_over_that_on_HfO₂": {"without the inhibitor": {"r²SCAN+rVV10": [0.0, 0.0, 0.0], "rev-vdW-DF2": [0.0, 0.0, 0.2], "optB88-vdW": [0.0, 0.0, 0.0], "HSE06-D3(BJ)": [0.0, 0.0, 0.0], "spread": [0.0, 0.0, 0.2]}}, "at_250_C": {"the inhibitor": "By r²SCAN+rVV10, on oxidised Mo the inhibitor thins or decomposes, and on HfO₂ it is thinned by heat. On oxidised Mo heat removes a better-held molecule of the layer in very roughly 10^-2 s (C₂H₅O* → C₂H₄O + H*, +1.3 eV), which may only thin it, as it's crowded. What that leaves can differ from the calculated gap. On oxidised Mo H₂O removes a better-held molecule of the layer in about 10^1 s (C₂H₅O* + H₂O → EtOH + OH*, +0.1 eV), which may only thin it, as it's crowded. What that leaves can differ from the calculated gap. On HfO₂ heat removes a better-held molecule of the layer in about 10^-8 s (C₂H₅O* + H* → EtOH, +1.1 eV), but that uses up the acidic H, and so only thins it. What that leaves can differ from the calculated gap. On HfO₂ H₂O removes a better-held molecule of the layer in about 10^-5 s (C₂H₅O* + H₂O → EtOH + OH*, +0.2 eV). What that leaves can differ from the calculated gap.", "without the inhibitor": "By r²SCAN+rVV10, on oxidised Mo the precursor is taken up by reacting (O–H* + Hf(NMe₂)₄ → O–Hf(NMe₂)₃* + HNMe₂), at about 10^4 s⁻¹. On oxidised Mo DFT didn't search for a barrier on the way to that path's start, so the rate may be too high. On HfO₂ the precursor is taken up by reacting (O–H* + Hf(NMe₂)₄ → O–Hf(NMe₂)₃* + HNMe₂), at about 10^4 s⁻¹. Its calculated uptake is within tenfold on the two by all 4 methods. It's over 1 s⁻¹ on both by all 4 methods."}}, "run_times": {"about": "Measured hours of all the calculations that this pair draws on, most of which other records share. A card is a GPU.", "programs": ["dft", "dft", "PET-MAD-S 1.6.0", "simple-dftd3 1.7"], "r²SCAN+rVV10": {"core_hours": 1967.94}, "rev-vdW-DF2": {"core_hours": 64.48}, "optB88-vdW": {"core_hours": 73.92}, "HSE06-D3(BJ)": {"core_hours": 244.49, "card_hours": 0.35}, "ωB97M-V": {"core_hours": 411.14, "card_hours": 0.62}, "searches, and other runs": {"core_hours": 886.39, "card_hours": 0.49}}}